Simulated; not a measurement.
{"formula": "Sr3Ca5Mn3Fe5O24", "space_group": "P1", "property": "band gap", "method": {"name": "HSE06, without phonons or spin–orbit coupling", "program": "dft", "known_error": "In our tests HSE06 and r²SCAN disagreed on which magnets are half-metals, as on Co₂MnSi and Co₂FeSi, and we have no test of one spin's gap against measurement."}, "notes": ["HSE06 exaggerates a metal's splitting of the spins, and can make a half-metal of one that really has no such gap, or no moments.", "The calculation keeps the crystal's symmetry, so it could miss a gap that needs orbitals or charges to order, or atoms to pair.", "The remaining notes are on the crystal's structure and ground state.", "r²SCAN+U can choose the wrong magnetic order, or give one to a crystal that really has none."], "caution": "The crystal's structure or ground state is in some doubt; see the notes after the results.", "values": {"band_gap_eV": 0.0, "gap_of_one_spin_eV": 2.07, "sizes_of_the_largest_moments_within_atomic_spheres_μB": {"Fe": 3.56, "Mn": 2.77}}, "structure": {"cell": {"a": 7.572, "b": 7.567, "c": 7.607, "alpha": 90.08, "beta": 90.01, "gamma": 89.99}, "sites": [["Sr", "1a", 0, 0, 0], ["Sr", "1a", 0.0001, 0.4981, 0.4976], ["Sr", "1a", 1.0005, -0.0041, 0.5], ["Ca", "1a", -0.0002, 0.4894, 0.0016], ["Ca", "1a", 0.4997, 0.5209, 0.0225], ["Ca", "1a", 0.4999, 0.514, 0.5252], ["Ca", "1a", 0.4995, 1.0203, 0.0255], ["Ca", "1a", 0.5004, 1.0171, 0.5198], ["Mn", "1a", 0.2534, 0.2577, 0.258], ["Mn", "1a", 0.2542, 0.7541, 0.2584], ["Mn", "1a", 0.746, 0.7541, 0.2583], ["Fe", "1a", 0.2533, 0.2555, 0.7606], ["Fe", "1a", 0.2534, 0.7546, 0.7607], ["Fe", "1a", 0.7468, 0.2574, 0.2583], ["Fe", "1a", 0.7467, 0.255, 0.7608], ["Fe", "1a", 0.7469, 0.7543, 0.7606], ["O", "1a", -0.0003, 0.7271, 0.7892], ["O", "1a", 0.0007, 0.7831, 0.2382], ["O", "1a", 0.0015, 0.2298, 0.2733], ["O", "1a", 0.2366, 0.2299, 0.0104], ["O", "1a", 0.2174, 0.5059, 0.2226], ["O", "1a", 0.2807, 0.5052, 0.788], ["O", "1a", 0.2879, 0.7837, 0.0111], ["O", "1a", 0.2315, 1.0039, 0.7343], ["O", "1a", 0.2773, 0.283, 0.507], ["O", "1a", 0.2318, 0.7284, 0.5075], ["O", "1a", 0.2914, 1.0047, 0.2855], ["O", "1a", 0.4987, 0.2902, 0.2322], ["O", "1a", 0.4997, 0.7082, 0.2839], ["O", "1a", 0.5003, 0.7762, 0.7241], ["O", "1a", 0.5024, 0.2215, 0.7775], ["O", "1a", 0.7232, 0.2812, 0.5111], ["O", "1a", 0.7685, 0.7299, 0.5075], ["O", "1a", 0.7109, 1.0037, 0.283], ["O", "1a", 0.7698, 0.0055, 0.7347], ["O", "1a", 0.7638, 0.2321, 1.0064], ["O", "1a", 0.7178, 0.5035, 0.7871], ["O", "1a", 0.7817, 0.5075, 0.2251], ["O", "1a", 0.7124, 0.7828, 0.011], ["O", "1a", 0.9974, 0.2795, 0.7484]], "relaxed_in": "r²SCAN+U (U = 1.7 eV on Mn and 2.5 eV on Fe)", "starting_structure": "a calculated one from the Materials Project"}, "ground_state": {"method": "r²SCAN+U", "program": "dft", "energy_above_hull_meV_per_atom": 28, "band_gap_eV": 0.0, "magnetic_order": "ferromagnetic", "kind_of_order_is_decided_in_this_method": false}, "notes_on_the_results": {"notes": ["It is a half-metal in HSE06: the minority spin has a gap of 2.07 eV, with the Fermi level about 0.7 eV above the gap's lower edge.", "In r²SCAN+U it is a half-metal too.", "The remaining notes are on the crystal's structure and ground state.", "The crystal's relaxation moved far from the starting structure.", "The magnetic order is undecided, since the lowest states are too close to rank with confidence.", "The crystal comes out as a metal with its U, which suits insulators: a U favours moments, and an order of charges or orbitals that would open a gap can be missed."]}, "run_times": {"this_property": ["HSE06 single point with band energies, 2 runs (40 atoms, 36 k-points, bands at 8 k-points, spin-polarised): 4.1 to 5.4 min each on 32 vCPUs (Intel Xeon).", "PBEsol+U single point, 6 runs (40 atoms, 8 k-points, spin-polarised): 21 to 70 s each on 4 vCPUs (Intel Xeon), summing to 4.5 min.", "PBEsol+U search for the lowest filling of the orbitals (40 atoms, 8 k-points, spin-polarised, light settings): 9.0 min on 4 vCPUs (Intel Xeon).", "Together these used 6.0 vCPU-hours."]}}